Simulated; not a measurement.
{"property": "capture of carriers at a defect's level", "host": "hafnon, HfSiO₄", "formula": "HfSiO4", "space_group": "I4_1/amd", "defect": "Fe on a site of Hf", "symbol": "Fe_Hf", "level": "(-1/-2)", "series": ["Capture at the levels of Fe_Hf in hafnon, HfSiO₄", "Capture at the (-1/-2) level of Fe_Hf in hafnon, HfSiO₄, alone and with a neighbouring defect", "Capture at the (-1/-2) level of defects on a site of Hf in hafnon, HfSiO₄", "Capture at the (-1/-2) level of Fe on a cation's site, in several hosts"], "method": "Every value is calculated by DFT, and not measured, in our plane-wave PAW DFT code. Each is under its method's name: the screened hybrid HSE06; DD-r²SCAN, which is r²SCAN with a share of 1/ε∞ = 0.269 of unscreened exact exchange; the middle-range hybrid HISS; or plain r²SCAN, whose gap is too narrow. The cell has 180 sites, on r²SCAN's lattice, with one mean-value k-point and smooth cutoffs centred on 510 eV (HSE06 and HISS) and 540 eV (DD-r²SCAN and r²SCAN). Each charge's start came from a search of many sites, shapes and spins in r²SCAN and HSE06. HSE06 relaxed those starts. To find two states that a downhill path joins, one charge's structure is then given the other charge and relaxed. Each method relaxed both states at those spins, and followed each along the line through the minima, with closed shells kept unpolarised. Lower electronic states were searched for at both minima's structures, and not at the other points. The points take a looser SCF tolerance than the default, which moved a test's energy by under 0.2 meV. Where the carrier leaves its orbital on the defect, the difference of the two curves is extended as a straight line. Levels have Kumagai and Oba's correction (Phys. Rev. B 89, 195205), and count from that method's own band edges. The ions beyond the cell are added, as a second vibration that a point charge displaces, to the relaxation energies, Huang–Rhys factors, light, barriers and cross-sections. Cross-sections follow Alkauskas, Yan and Van de Walle (Phys. Rev. B 90, 075202), on each method's anharmonic curves. All take HSE06's electron–phonon coupling with the bands within 26 meV of the edge, uncorrected for the cell's charge, and a point charge's Sommerfeld factor at HSE06's harmonic mean mass. That analysis is by our own code. There is no spin–orbit coupling, dispersion term, vibrational entropy or narrowing of the gap by vibrations.", "lab_check": {"result": "This kind missed most of the marks that were set before it was compared with measurements. Only its levels passed. The figures are HSE06's, mostly for Si, Ge and GaN, and no gate oxide or silicon nitride was checked.", "levels": "Passed in HSE06 and DD-r²SCAN, and missed in the other two. 55 of 57 were found, and missed by 0.13 eV on average (10% of the gap), and by up to 0.67. DD-r²SCAN's missed by 0.13, HISS's by 0.18 and r²SCAN's by 0.28. Differences within a host missed by 0.14 eV, which is 90% of their mean size, though those over 0.2 eV had the right sign in 93% of pairs. The only three in oxides (Ga₂O₃ and ZnO) were all about 0.4 eV too shallow (34 to 71% of their depth). HSE06's gaps of GaN and AlN are 8% too narrow, and the other hybrids' 5 to 16% too wide. Oxides' gaps may be further off.", "relaxation_energies": "Missed. 20 were too large by 0.17 eV on average (53% of the measured mean), as an offset and not a factor, and the other hybrids' were larger still. In GaN about 0.07 eV of that comes from how the measured ones are defined. Changes within a host were good to 28%, and those over 0.1 eV had the right sign in 96% of pairs. Ten phonon energies were 37% too low, largely as they leave out the ions beyond the cell.", "light": "Missed. All 16 energies were too low, by 0.45 eV on average (17%; DD-r²SCAN's missed by 12% and HISS's by 11%) and by up to 1.3 in ZnO, though changes over 0.2 eV within a host all had the right sign. Ten widths in GaN were within 11% on average, but their order was unreliable.", "cross_sections": "Missed badly. 30 of 44 got a value. The 16 that release under three times their relaxation energy were off by a median factor of 10, and by up to 10⁵. The other 14 were off by a median factor of about 6,000, and by up to 10¹⁰ or more, nearly all too low, as were all 7 at attractive centres.", "barriers": "Missed. The cross-sections' own had a value for only 11, which missed by 0.02 eV on average, or as much as their size. Of the 16 classical barriers on the curves, 8 were under 0.1 eV, and the rest were 0.12 to 2.3 eV. So a high barrier or a small cross-section here doesn't show that the real capture is slow."}, "known_error": "A random sample, of 69 levels of 25 defects, was repeated in HSE06 in a cell about twice as large, at one k-point. In gaps over 2 eV the levels moved by 0.3% of the gap on average, the relaxation energies by 1.5% of their mean and the barriers by 5% of theirs. In narrower gaps those were 1.3%, 7% and 27%, the last mostly in a few cases. Cross-sections typically moved under twofold, but at worst by over 10⁵ (in Ge). By the later, fuller set of those repeats, about one in nine distances between the minima, and one in seven Huang–Rhys factors, moved by 10% or more. Searching 26 crossings in all coordinates changed their barriers by about 20% of their mean, and lowered 5 by over 0.1 eV. In a small cell, VASP's HSE06 repeated 172 sums of the two relaxation energies to 0.3% of their mean in the wider gaps, and to 0.5% in the narrower. In one more it ended in another electronic state, and was 55% higher. A barrier that rests on an extended curve is rough. Searching 47 defects again, with three times the random moves, found a state that was over 0.1 eV lower at 5 of their 154 stable charges (3%), all in oxides.", "definitions": "Q is the mass-weighted distance along the straight line from the higher charge's minimum (x = 0) to the lower's (x = 1). A charge's relaxation energy is its energy at the other's structure above its own minimum. Its phonon energy is from the cell's curvature along Q about that minimum, and its Huang–Rhys factor counts the phonons in its relaxation. A barrier on the curves is the least classical energy at which the two states meet, with the carrier at its band's edge. Tunnelling or a crossing off the line can make a real activation energy far lower, and a repulsive centre's field adds to it. Marcus's is (released − λ)²/4λ, for the mean relaxation energy λ, where the two are within twofold. A capture is inverted if it releases more than the final charge's relaxation energy. Light's energies are vertical ones, between the level and that band's edge. They're given where they lie in the gap and both charges keep the carrier on the defect, and don't show that it glows. A width is at half height, for a Gaussian. It takes one vibration along the line for all those in the cell, and so is narrower than they would give wherever soft and stiff ones both take part. A cross-section is for direct capture by many phonons alone, into one final structure, and is the coefficient over √(3kT/m), with the density-of-states mass. It leaves out capture through excited or hydrogen-like states, other vibrations, Auger capture and light, so a real one can be far larger. The carrier is taken to be in its band, though many oxides trap holes by themselves. A host's atom between the sites, with an empty site beside it, has sometimes just swung aside by about 1 Å, with its bonds whole. A small v is a vacancy.", "band_gap_eV": {"HSE06": 7.24, "DD-r²SCAN": 8.59, "HISS": 8.21, "r²SCAN": 5.99}, "level_above_valence_band_eV": {"HSE06": 4.03, "DD-r²SCAN": 4.83, "HISS": 4.3, "r²SCAN": 3.61}, "distance_between_the_minima_u½Å": {"HSE06": 1.5, "DD-r²SCAN": 1.58, "HISS": 1.59, "r²SCAN": 1.39}, "longest_move_of_an_atom_Å": {"HSE06": 0.09, "DD-r²SCAN": 0.09, "HISS": 0.1, "r²SCAN": 0.08}, "part_of_each_relaxation_energy_from_ions_beyond_the_cell_eV": 0.31, "states": [{"charge": -1, "net_spin_μB": 5, "structure_in_HSE06": "One Fe lies on an 8-fold site of Hf, with 8 O at 2.07 to 2.32 Å.", "relaxation_energy_eV": {"HSE06": 0.91, "DD-r²SCAN": 0.98, "HISS": 1.0, "r²SCAN": 0.81}, "phonon_energy_meV": {"HSE06": 48, "DD-r²SCAN": 48, "HISS": 49, "r²SCAN": 47}, "Huang_Rhys_factor": {"HSE06": 16.0, "DD-r²SCAN": 17.0, "HISS": 17.0, "r²SCAN": 14.0}}, {"charge": -2, "net_spin_μB": 4, "structure_in_HSE06": "One Fe lies on an 8-fold site of Hf, with 8 O at 2.16 to 2.39 Å.", "relaxation_energy_eV": {"HSE06": 0.91, "DD-r²SCAN": 0.97, "HISS": 1.0, "r²SCAN": 0.81}, "phonon_energy_meV": {"HSE06": 47, "DD-r²SCAN": 47, "HISS": 47, "r²SCAN": 46}, "Huang_Rhys_factor": {"HSE06": 16.0, "DD-r²SCAN": 17.0, "HISS": 18.0, "r²SCAN": 14.0}}], "electron_capture": {"reaction": "Fe_Hf(-1) + e⁻ → Fe_Hf(-2)", "centre": "repulsive", "energy_released_eV": {"HSE06": 3.21, "DD-r²SCAN": 3.76, "HISS": 3.91, "r²SCAN": 2.38}, "Marcus's_barrier_eV": {"HSE06": 1.45, "DD-r²SCAN": 1.99, "HISS": 2.11, "r²SCAN": 0.76}, "emitted_light_eV": {"HSE06": 2.3, "DD-r²SCAN": 2.79, "HISS": 2.91, "r²SCAN": 1.57}, "its_width_at_0_K_eV": {"HSE06": 0.56, "DD-r²SCAN": 0.58, "HISS": 0.59, "r²SCAN": 0.54}, "absorbed_light_that_frees_the_carrier_eV": {"HSE06": 4.12, "DD-r²SCAN": 4.73, "HISS": 4.91, "r²SCAN": 3.19}, "doubts_on_the_cross_section": "In HSE06 the capture releases over three times its relaxation energy, where one vibration gives far too little, and other routes usually take over. A point charge overstates the repulsion of so heavy or weakly screened a carrier.", "direct_multiphonon_cross_section_at_300_K_cm²": {"HSE06": "under 1e-24", "DD-r²SCAN": "under 1e-24", "HISS": "under 1e-24", "r²SCAN": "under 1e-24"}, "in_HSE06": {"coupling_eV_per_u½Å": 0.0031, "coupling_taken_at": "Fe_Hf(-2)", "Sommerfeld_factor_at_300_K": 8.7e-05}}, "hole_capture": {"reaction": "Fe_Hf(-2) + h⁺ → Fe_Hf(-1)", "centre": "attractive", "energy_released_eV": {"HSE06": 4.03, "DD-r²SCAN": 4.83, "HISS": 4.3, "r²SCAN": 3.61}, "barrier_on_the_curves_eV": {"HSE06": "over 2.5", "DD-r²SCAN": "over 2.5", "HISS": "over 2.5", "r²SCAN": "over 2.5"}, "Marcus's_barrier_eV": {"HSE06": "over 2.5", "DD-r²SCAN": "over 2.5", "HISS": "over 2.5", "r²SCAN": 2.42}, "emitted_light_eV": {"HSE06": 3.12, "DD-r²SCAN": 3.85, "HISS": 3.3, "r²SCAN": 2.8}, "its_width_at_0_K_eV": {"HSE06": 0.56, "DD-r²SCAN": 0.58, "HISS": 0.58, "r²SCAN": 0.54}, "absorbed_light_that_frees_the_carrier_eV": {"HSE06": 4.94, "DD-r²SCAN": 5.8, "HISS": 5.3, "r²SCAN": 4.42}, "doubts_on_the_cross_section": "In HSE06 the capture releases over three times its relaxation energy, where one vibration gives far too little, and other routes usually take over. An attractive centre often captures much faster through its hydrogen-like states.", "direct_multiphonon_cross_section_at_300_K_cm²": {"HSE06": "under 1e-24", "DD-r²SCAN": "under 1e-24", "HISS": "under 1e-24", "r²SCAN": "under 1e-24"}, "in_HSE06": {"coupling_eV_per_u½Å": 0.0046, "coupling_taken_at": "Fe_Hf(-1)", "Sommerfeld_factor_at_300_K": 42.0}}, "agreement_between_methods": {"the_level_lies": {"in the gap's upper half": "HSE06, DD-r²SCAN, HISS and r²SCAN"}, "the_lower_barrier_on_the_curves_is": {"the electron's": "HSE06, DD-r²SCAN, HISS and r²SCAN"}, "the_electron's_capture_is": {"inverted": "HSE06, DD-r²SCAN, HISS and r²SCAN"}, "the_hole's_capture_is": {"inverted": "HSE06, DD-r²SCAN, HISS and r²SCAN"}, "range_of_λ_among_the_hybrids_as_percent_of_its_mean": 9}, "atoms_in_HSE06": {"orbital_that_takes_the_carrier": "By Löwdin's projections at x = 0.5 and one k-point, which can make like atoms differ, it has 92% on Fe1 (mostly d), and 0% on the half of the atoms that is furthest from the defect.", "bonds_and_near_distances_that_change_most_Å_from_-1_to_-2": ["O3–Fe1 2.073 → 2.156", "O1–Fe1 2.073 → 2.156", "O2–Fe1 2.073 → 2.156", "O4–Fe1 2.073 → 2.156", "O2–Hf1 2.230 → 2.154", "Hf2–O3 2.230 → 2.154"], "columns": "atom | place at x = 0, in Å from the defect's middle | move to x = 1, in Å | moments at x = 0 and 1, in μB | Bader charges likewise", "nearest_atoms": ["Fe1 | 0.00 0.00 0.00 | 0.00 0.00 0.00 | 4.31 3.70 | 2.06 1.57", "O1 | -2.04 0.00 0.40 | -0.09 0.00 -0.01 | 0.08 0.03 | -1.52 -1.54", "O2 | 0.00 -2.04 -0.40 | 0.00 -0.09 0.01 | 0.08 0.03 | -1.52 -1.54", "O3 | 0.00 2.04 -0.40 | 0.00 0.09 0.01 | 0.08 0.03 | -1.52 -1.54", "O4 | 2.04 0.00 0.40 | 0.09 0.00 -0.01 | 0.08 0.03 | -1.52 -1.54", "Hf1 | 0.00 -3.24 1.48 | 0.00 0.01 -0.02 | 0.01 0.01 | 2.85 2.84", "Hf2 | 0.00 3.24 1.48 | 0.00 -0.01 -0.02 | 0.01 0.01 | 2.85 2.84"]}, "curves_in_HSE06": {"columns": "x | Q in u½Å | the cell's energy in eV above its own minimum, of Fe_Hf(-1) | of Fe_Hf(-2). Brackets mark a point that the curve leaves out, as one charge's electrons are changing their state there or before it, and a dash one that wasn't obtained.", "points": ["-1.96 | -2.94 | 2.612 | 5.513", "-1.45 | -2.19 | 1.410 | 3.755", "-0.96 | -1.45 | 0.609 | 2.381", "-0.48 | -0.71 | 0.145 | 1.328", "0.00 | 0.00 | 0.000 | 0.604", "0.25 | 0.38 | 0.039 | 0.338", "0.50 | 0.75 | 0.154 | 0.149", "0.75 | 1.13 | 0.345 | 0.037", "1.00 | 1.50 | 0.608 | 0.000", "1.48 | 2.23 | 1.318 | 0.138", "2.01 | 3.03 | 2.381 | 0.597", "2.55 | 3.84 | 3.775 | 1.398", "3.12 | 4.70 | 5.562 | 2.598"]}, "host_crystal": {"primitive_cell_Å": ["3.2906 3.2906 2.9854", "-3.2906 -3.2906 2.9854", "3.2906 -3.2906 -2.9854"], "supercell_matrix": [[3, 1, 1], [-1, 0, 2], [-2, -3, -2]], "nearest_image_Å": 13.7, "means_over_directions_in_r²SCAN": {"optical_permittivity": 3.72, "static_permittivity": 11.6, "mean_longitudinal_optical_phonon_meV": 95}, "masses_of_one_band_and_valley_in_HSE06": {"electron": {"density_of_states": 6.1, "harmonic_mean": 2.6}, "hole": {"density_of_states": 3.6, "harmonic_mean": 2.3}}}, "run_times": ["HSE06 relaxation and search for lower electronic states in our DFT code, 3 runs (180 atoms): 36 to 52 s each on one H100.", "HSE06 in our DFT code: both charges' relaxations, the points of both curves, and the searches for lower electronic states (180 atoms): 308 s on one H100.", "HSE06 relaxation of the perfect supercell, and band edges in the primitive cell, in our DFT code (180 atoms): 23 s on one H200.", "HSE06 electron–phonon couplings with the band edges in our DFT code (180 atoms): 353 s on one H100.", "DD-r²SCAN in our DFT code: both charges' relaxations, the points of both curves, and the searches for lower electronic states (180 atoms): 388 s on one H100.", "DD-r²SCAN relaxation of the perfect supercell, and band edges in the primitive cell, in our DFT code (180 atoms): 21 s on one H200.", "HISS in our DFT code: both charges' relaxations, the points of both curves, and the searches for lower electronic states (180 atoms): 393 s on one H100.", "HISS relaxation of the perfect supercell, and band edges in the primitive cell, in our DFT code (180 atoms): 57 s on one H200.", "r²SCAN in our DFT code: both charges' relaxations, the points of both curves, and the searches for lower electronic states (180 atoms): 1,825 s on 32 vCPUs (AMD EPYC 9755).", "r²SCAN relaxation of the perfect supercell, and band edges in the primitive cell, in our DFT code (180 atoms): 29 s on 32 vCPUs (AMD EPYC)."]}